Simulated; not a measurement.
{"formula": "Ba8As5F", "space_group": "I-4", "property": "relaxed structure and formation energy", "method": {"name": "r²SCAN+rVV10", "program": "dft", "known_error": "On compounds with a large volume per atom in our tests, it missed measured formation enthalpies by 0.06 eV per atom and volumes by 1.7% on average. Its competing phases and elements may have used any of our builds. Put on one zero, their energies agreed within 0.13 meV per atom in nine of ten, but about one magnetic run in fifty ended in another state."}, "notes": ["A learned potential took the relaxation's first steps, and DFT finished it. No distortion of lower symmetry was looked for, except any that an order of spins or orbitals brings, so the crystal may be unstable against one.", "The hull is built from a list of measured and predicted phases of these elements, in the same method. Most of those were relaxed by a learned potential and then loosely by DFT, which in a few left the potential's cell as it was.", "A label such as Ba1 counts that element's sites, in the structure's order.", "The formation energy is relative to bcc Ba, grey As and F₂ molecules.", "Our list of phases has no other structure of this formula, so none was compared.", "The gap in r²SCAN+rVV10 is typically 20 to 30% too narrow, by our tests."], "values": {"formation_energy_eV_per_atom": -1.625, "energy_above_hull_meV_per_atom": 36, "cohesive_energy_eV_per_atom": 4.05, "band_gap_eV": 1.15, "gap_is_direct": true, "least_direct_gap_eV": 1.15, "density_g_per_cm3": 5.22, "volume_Å3_per_atom": 33.91, "magnetic_order": "none", "dimensions_of_bonding": 3, "is_polar": false, "nearest_neighbours_Å": {"Ba–F": 3.16, "Ba–As": 3.19}, "neighbours": {"Ba1": "1 F at 3.16 Å and 5 As at 3.22 to 3.63 Å", "Ba2": "5 As at 3.19 to 3.56 Å and 1 F at 3.72 Å", "As1": "8 Ba (4 at 3.22 and 4 at 3.60 Å)", "As2": "8 Ba at 3.19 to 3.63 Å", "F": "8 Ba (4 at 3.16 and 4 at 3.72 Å)"}, "shortest_distances_of_other_pairs_Å": {"Ba–Ba": 3.75}, "lowest_mixture_of_other_formulas": [{"formula": "Ba3As2", "space_group": "I-42d", "share_of_atoms": 0.893, "formation_energy_eV_per_atom": -1.353, "structure_is_by_analogy": true}, {"formula": "BaF2", "space_group": "Fm-3m", "share_of_atoms": 0.107, "formation_energy_eV_per_atom": -4.222, "structure_is_from": "the Materials Project"}], "energy_above_that_mixture_meV_per_atom": 36}, "structure": {"cell": {"a": 9.773, "c": 9.941}, "sites": [["Ba", "8g", 0.0672, 0.1889, 0.3039], ["Ba", "8g", 0.0714, 0.3142, 0.9306], ["As", "2a", 0, 0, 0], ["As", "8g", 0.1263, 0.2475, 0.621], ["F", "2c", 0, 0.5, 0.25]], "relaxed_in": "r²SCAN+rVV10", "before_relaxation": {"source": "a calculated one from the Alexandria database", "space_group": "I-4", "cell": {"a": 9.937, "c": 10.148}, "sites": [["Ba", "8g", 0.0635, 0.1923, 0.3075], ["Ba", "8g", 0.0689, 0.3093, 0.9255], ["As", "2a", 0, 0, 0], ["As", "8g", 0.1273, 0.2476, 0.6196], ["F", "2c", 0, 0.5, 0.25]]}}, "notes_on_the_results": {"notes": ["Through its 5 As and 1 F, each Ba shares faces with 5 Ba, edges with 6 Ba, and corners with 15 Ba (Ba–As/F–Ba 131 to 160°).", "The relaxed crystal is itself among the listed phases, one from Alexandria.", "No moments survive from a start with parallel spins.", "The band gap is direct, at Γ."]}, "run_times": {"relaxation_and_ground_state": ["The learned potential PET-MAD, first guess at the structure, which DFT may not use (14 atoms): 13 s on 4 vCPUs (AMD EPYC).", "r²SCAN+rVV10 single point (14 atoms, 3×3×3 k-mesh, spin-polarised): 32 s on 4 vCPUs (AMD EPYC).", "r²SCAN+rVV10 single point (14 atoms, 96 k-points): 11 s on 16 vCPUs (AMD EPYC).", "r²SCAN+rVV10 relaxation (14 atoms, 3×3×3 k-mesh, 5 steps): 12 s on 16 vCPUs (AMD EPYC).", "r²SCAN+rVV10 single point with band energies (14 atoms, 3×3×3 k-mesh, bands at 34 k-points): 16 s on 16 vCPUs (AMD EPYC).", "r²SCAN+rVV10 single point with band energies (14 atoms, 3×3×3 k-mesh, bands at 3 k-points): 18 s on 4 vCPUs (AMD EPYC).", "Together these used 15 vCPU-minutes."]}}